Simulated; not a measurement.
{"formula": "Mn3BrCl7", "space_group": "P3m1", "property": "magnetic ground state among collinear orders", "method": {"name": "r²SCAN+U+rVV10 (U = 1.7 eV on Mn)", "program": "dft", "known_error": "On oxides and halides with a U in our tests, it told rightly whether a magnet has a net moment or is an antiferromagnet in 158 of 184, missed measured ordered moments by 0.3 μB on average, and gave an order to 10 of 11 that really have none. Its competing phases and elements may have used any of our builds. Put on one zero, their energies agreed within 0.13 meV per atom in nine of ten, but about one magnetic run in fifty ended in another state."}, "notes": ["The moments are spins alone, and a site's is that within a sphere whose radius is about 0.4 of its atom's shortest bond.", "A label such as Cl1 counts that element's sites, in the structure's order.", "The polarisation is averaged over about 0.1 eV."], "caution": "Some of these results are doubtful; see the notes after them.", "structure": {"cell": {"a": 7.165, "c": 5.991}, "sites": [["Mn", "3d", 0.1678, 0.8322, 0], ["Br", "1a", 0, 0, 0.284], ["Cl", "1b", "1/3", "2/3", 0.7454], ["Cl", "3d", 0.4911, 0.5089, 0.2173], ["Cl", "3d", 0.8412, 0.1588, 0.7875]], "relaxed_in": "r²SCAN+U+rVV10 (U = 1.7 eV on Mn)", "starting_structure": "a calculated one from the Alexandria database"}, "values": {"magnetic_order": "ferromagnetic", "kind_of_order_is_decided_in_this_method": false, "net_moment_μB_per_formula_unit": 13.0, "magnetisation_T": 0.57, "site_moments_μB": {"Mn": 4.08, "Br": 0.07, "Cl1": 0.1, "Cl2": -0.07, "Cl3": -0.06}, "spin_polarisation_at_fermi_level_percent": 100, "whole_band_gap_of_the_insulating_spin_eV": 4.0, "list_of_orders": [{"order": "parallel spins", "energy_meV_per_magnetic_atom": 0}, {"order": "spins opposed in none of the Mn–Mn pairs at 3.56 Å, none at 3.61 Å and all at 5.99 Å", "energy_meV_per_magnetic_atom": 2.9}, {"order": "spins opposed in 2/3 of the Mn–Mn pairs at 3.56 Å, none at 3.61 Å and none at 5.99 Å", "energy_meV_per_magnetic_atom": 31}, {"order": "spins opposed in 2/3 of the Mn–Mn pairs at 3.56 Å, none at 3.61 Å and all at 5.99 Å", "energy_meV_per_magnetic_atom": 31}]}, "ground_state": {"method": "r²SCAN+U+rVV10", "program": "dft", "energy_above_hull_meV_per_atom": 80}, "notes_on_the_results": {"notes": ["By their coarse meshes of k-points, the list's energies can be several meV off.", "The magnetic order is undecided, since the lowest states are too close to rank with confidence. One of them has opposed spins and no net moment, and the values are for another.", "This is the lowest state found from 14 collinear starts. The list's distances and energies, per Mn, are from rougher runs with fewer k-points, on the structure relaxed from parallel spins. With the two compared states relaxed and with the full k-points, the best other state lies 2.1 meV per Mn higher. The list leaves out further states, from +32 up.", "The electrons with a U may settle in several states, and this is the lowest that a search found in this cell.", "It is a half-metal, with its gap in the minority spin.", "The crystal comes out as a metal with its U, which suits insulators: a U favours moments, and an order of charges or orbitals that would open a gap can be missed."]}}